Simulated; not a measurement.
{"film": "amorphous InGaZnO₄ of low density (4.75 g/cm³)", "defect": "one H in an oxygen vacancy", "method": "Plane-wave PAW DFT in VASP 6.6.1, with the potentials In_d, Ga_d_GW, Zn, O and H, at 450 eV, in a periodic amorphous cell of about 72 metal atoms, made self-consistent at the one k-point (¼, ¼, ¼). Each run begins with a rough one in PBEsol, which in a charged cell gives a BRMIX warning, as it starts from neutral atoms. Every run is a single point at a structure that r²SCAN relaxed in our DFT code, in a cell that a learned potential had quenched. A defect's structure is a minimum from a search about one site. It needn't be the lowest there, nor its charge the stable one. The cell has one defect for about 100 O, and a uniform background cancels any charge. Its O are matched to the perfect film's by the least movement, which also names any vacant site, and a distance from the defect is from the nearest of that site and its H. r²SCAN and LAK are meta-GGAs, and HSE06 is a screened hybrid. A hyperfine coupling, as ESR or ENDOR sees it, is between the cell's one unpaired electron and a nucleus, with the atoms at rest, scalar relativity and no spin–orbit coupling. It has an isotropic (Fermi contact) part and a dipolar one, and its principal values include both. The core's polarisation is included for O, and left out for the metals. The nuclear g-factors are 5.586 for ¹H, −0.758 for ¹⁷O, 1.231 for ¹¹⁵In, 1.344 for ⁶⁹Ga and 0.350 for ⁶⁷Zn, from PySCF's table. An atom's spin is that within its own sphere, so the atoms' spins add up to less than one, and H's small sphere holds only about 37% of a neutral H atom's. The spread is the share of the atoms over which the spin lies, by the participation ratio of their spins' sizes. The pattern's standard deviation is that in field of all the ESR lines together, resolved splittings included, from the couplings of all the cell's In, Ga and H, taken as those isotopes, over all directions, at a g of 2 and in a much greater field. It isn't one line's width, and where one nucleus gives most of it, ESR may see separate lines. In, Ga and Zn count as bonded to O within 2.65, 2.35 and 2.5 Å, and to H within 2.45, 2.2 and 2.25, and H to O within 1.3.", "film's_making": "The film is modelled by 8 cubic, periodic and stoichiometric cells of 168 atoms, with no surface and no hydrogen of their own. A learned potential cooled each from a melt, at 10 K/ps from 1,900 to 700 K, in a swollen box that it then released, which left it less dense, with wider voids. r²SCAN relaxed the cells to zero pressure, though a cube keeps a shear stress of about 1 GPa, and aged them: it put a vacancy (neutral, and +2) or a proton at each O, or a hydride beside each metal atom, relaxed, undid that and relaxed again, and kept any form that was over 0.04 eV lower with no O–O or metal–metal bond. A wider search can still find lower ones. A sputtered or ALD film isn't made so, and its structure may differ.", "known_errors": "Such a form is almost never the stable one, and many sites have none. Of about 2,100, 99% lay over the mean of the two neighbouring charges in HSE06, and a neutral H atom by 1.7 to 3.2 eV. In eight small radicals in r²SCAN, each element's largest principal values were on average within 3% of those of PySCF with all electrons. In another, whose spin lies in a p orbital of O, r²SCAN's isotropic part there was 50% too large, and HSE06's 4%. At a Zn with spin in its d shell, the core's term that is left out can exceed the isotropic coupling. In six defects' cells in r²SCAN, four k-points moved the largest isotropic coupling by at most 3%, though in three the gap closed, so a larger cell, which wasn't tried, might not hold the electron so. LAK's and HSE06's values are at r²SCAN's structure, and would differ at their own. No second code has repeated a film.", "lab_check": "Against the largest principal values at ten nuclei, of interstitial Zn in ZnSe, H in CaF₂, muonium in MgO and the radicals ZnH, GaO and InO, HSE06's median miss was 5%, with eight within 30%, which passes our bars of 15% and three quarters. r²SCAN's was 5%, and LAK's 6%. But the only Ga and In among them, in GaO and InO, were 46 and 68% too small in HSE06, 30 and 44% in r²SCAN, and 10 and 12% in LAK. We found no measured coupling of a vacancy, or in a film.", "series": "Hyperfine couplings: single H atoms in oxygen vacancies in amorphous InGaZnO₄ of low density (4.75 g/cm³)", "cell": {"name": "cell 8, site 141", "atoms_with_no_defect": "In24 Ga24 Zn24 O96", "side_Å": 13.98, "film's_density_g/cm³": 4.75}, "charge": "0", "hydrogen_is": "H on metal", "metals_about_the_vacant_site_in_the_perfect_film": "In2Ga", "atoms_within_4_Å_of_the_defect_or_described_below,_by_their_numbers_in_this_cell,_xyz_in_Å": "the vacant site: -0.04 -0.27 -0.13; H 167: 0.00 0.00 0.00; Ga 35: -1.20 0.38 0.92; O 159: 0.99 -0.16 -2.51; In 3: 2.20 -1.39 0.78; O 111: -1.74 -1.15 1.93; O 81: -0.75 1.77 2.09; O 107: 1.44 -0.35 2.47; O 164: -2.72 1.07 0.19; Zn 67: 1.13 1.58 2.30; O 138: 3.01 0.10 -0.47; O 79: 0.94 -2.88 1.55; Ga 40: 1.51 -1.95 -2.51; O 163: -2.65 -0.68 -2.23; O 127: 2.24 -2.63 -0.96; In 0: -0.91 -0.38 -3.42; O 105: -0.27 -2.47 -2.79; In 2: -0.10 -1.80 3.00; Ga 44: -2.92 1.09 -1.66; O 140: -1.55 1.69 -2.74; O 161: 2.23 2.59 1.14; In 22: 2.51 1.21 -2.42; Zn 63: -2.75 -2.70 1.47; Ga 32: 3.58 1.72 0.32; In 8: -3.74 -2.37 -2.25; Ga 36: -0.11 -4.29 -2.69", "electrons": "one more than O²⁻, OH⁻, H⁻ and H₂ need", "spin's_spread": {"r²SCAN": 0.018, "LAK": 0.018, "HSE06": 0.016}, "atom_with_the_most_spin_in_its_sphere": {"r²SCAN": "In 0", "LAK": "In 0", "HSE06": "In 0"}, "nuclei,_which_are_any_H_and_the_atoms_with_the_most_spin_or_contact_density": [{"nucleus": "¹H of atom 167", "neighbours_(and_how_many_O_each_metal_has)": "Ga at 1.56 Å (3 O); nearest O at 2.70 and 2.84 Å", "spin_in_s,_p_and_d": {"r²SCAN": "0.001 0.000 0.000", "LAK": "0.001 0.000 0.000", "HSE06": "0.001 0.000 0.000"}, "isotropic_coupling_MHz": {"r²SCAN": 3.7, "LAK": 3.9, "HSE06": 2.5}, "principal_values_MHz": {"r²SCAN": [2.7, 3.1, 5.2], "LAK": [2.9, 3.3, 5.4], "HSE06": [1.6, 1.9, 4.1]}}, {"nucleus": "¹¹⁵In of atom 0", "neighbours": "O at 2.12, 2.13, 2.27 and 2.28 Å; nearest metal Ga at 3.02 Å", "from_the_defect_Å": 3.41, "in_the_perfect_film": "O at 2.03, 2.07, 2.10, 2.19 and 2.21 Å; nearest metal Ga at 2.85 Å", "moved_from_there_Å": 1.3, "spin_in_s,_p_and_d": {"r²SCAN": "0.221 0.102 -0.003", "LAK": "0.225 0.098 -0.007", "HSE06": "0.254 0.099 0.001"}, "isotropic_coupling_MHz": {"r²SCAN": 6996, "LAK": 6936, "HSE06": 7245}, "principal_values_MHz": {"r²SCAN": [6894, 6898, 7197], "LAK": [6832, 6835, 7140], "HSE06": [7139, 7142, 7453]}}, {"nucleus": "¹⁷O of atom 140", "neighbours_(and_how_many_O_each_metal_has)": "Ga at 1.85 Å (4 O), Zn at 1.89 Å (3 O), In at 2.27 Å (4 O)", "from_the_defect_Å": 3.57, "in_the_perfect_film": "Ga at 1.86 Å (4 O), Zn at 1.92 Å (3 O), In at 2.21 Å (5 O)", "moved_from_there_Å": 0.26, "spin_in_s,_p_and_d": {"r²SCAN": "0.008 0.056 0.000", "LAK": "0.008 0.057 0.000", "HSE06": "0.008 0.055 0.000"}, "isotropic_coupling_MHz": {"r²SCAN": -69.9, "LAK": -71.4, "HSE06": -68.9}, "principal_values_MHz": {"r²SCAN": [-58.7, -59.1, -92.0], "LAK": [-60.8, -61.7, -91.6], "HSE06": [-57.3, -57.7, -91.6]}}, {"nucleus": "¹⁷O of atom 159", "neighbours_(and_how_many_O_each_metal_has)": "Ga at 1.86 Å (4 O), In at 2.04 Å (5 O), In at 2.12 Å (4 O)", "from_the_defect_Å": 2.6, "in_the_perfect_film": "Ga at 1.89 Å (4 O), In at 2.03 Å (5 O), In at 2.04 Å (5 O)", "moved_from_there_Å": 0.46, "spin_in_s,_p_and_d": {"r²SCAN": "0.006 0.050 0.000", "LAK": "0.006 0.053 0.000", "HSE06": "0.006 0.048 0.000"}, "isotropic_coupling_MHz": {"r²SCAN": -51.3, "LAK": -51.7, "HSE06": -52.6}, "principal_values_MHz": {"r²SCAN": [-41.2, -41.5, -71.4], "LAK": [-41.8, -42.3, -71.2], "HSE06": [-42.7, -42.9, -72.1]}}, {"nucleus": "⁶⁹Ga of atom 44", "neighbours": "O at 1.85, 1.85, 1.87 and 1.88 Å; nearest metal In at 3.06 Å", "from_the_defect_Å": 3.54, "in_the_perfect_film": "O at 1.82, 1.86, 1.87 and 1.90 Å; nearest metal In at 2.85 Å", "moved_from_there_Å": 0.13, "spin_in_s,_p_and_d": {"r²SCAN": "0.004 0.000 0.002", "LAK": "0.004 0.000 0.002", "HSE06": "0.004 -0.001 0.002"}, "isotropic_coupling_MHz": {"r²SCAN": 83.4, "LAK": 75.6, "HSE06": 72.3}, "principal_values_MHz": {"r²SCAN": [81.4, 83.6, 85.1], "LAK": [73.4, 75.6, 77.7], "HSE06": [70.5, 72.6, 73.9]}}, {"nucleus": "⁶⁹Ga of atom 36", "neighbours": "O at 1.82, 1.83, 1.85 and 1.88 Å; nearest metal Ga at 2.85 Å", "from_the_defect_Å": 4.77, "in_the_perfect_film": "O at 1.83, 1.83, 1.85 and 1.86 Å; nearest metal Ga at 2.82 Å", "moved_from_there_Å": 0.03, "spin_in_s,_p_and_d": {"r²SCAN": "0.003 0.002 0.001", "LAK": "0.002 0.002 0.001", "HSE06": "0.002 0.003 0.001"}, "isotropic_coupling_MHz": {"r²SCAN": 49.5, "LAK": 43.0, "HSE06": 44.7}, "principal_values_MHz": {"r²SCAN": [47.2, 47.6, 53.6], "LAK": [40.8, 41.2, 47.1], "HSE06": [42.4, 42.8, 48.9]}}, {"nucleus": "¹¹⁵In of atom 22", "neighbours": "O at 2.04, 2.07, 2.14, 2.16 and 2.30 Å; nearest metal Ga at 2.99 Å", "from_the_defect_Å": 3.68, "in_the_perfect_film": "O at 2.04, 2.07, 2.14, 2.16 and 2.23 Å; nearest metal Ga at 2.98 Å", "moved_from_there_Å": 0.1, "spin_in_s,_p_and_d": {"r²SCAN": "0.002 0.001 0.000", "LAK": "0.002 0.001 0.000", "HSE06": "0.002 0.001 0.000"}, "isotropic_coupling_MHz": {"r²SCAN": 73.8, "LAK": 56.5, "HSE06": 66.4}, "principal_values_MHz": {"r²SCAN": [72.2, 72.7, 76.5], "LAK": [55.0, 55.6, 59.0], "HSE06": [64.6, 65.1, 69.3]}}, {"nucleus": "¹¹⁵In of atom 8", "neighbours": "O at 2.01, 2.03, 2.07 and 2.10 Å; nearest metal Ga at 3.30 Å", "from_the_defect_Å": 4.75, "in_the_perfect_film": "O at 2.02, 2.02, 2.08 and 2.09 Å; nearest metal Ga at 3.28 Å", "moved_from_there_Å": 0.04, "spin_in_s,_p_and_d": {"r²SCAN": "0.002 0.000 0.000", "LAK": "0.002 0.000 0.000", "HSE06": "0.002 0.000 0.000"}, "isotropic_coupling_MHz": {"r²SCAN": 62.4, "LAK": 49.9, "HSE06": 53.4}, "principal_values_MHz": {"r²SCAN": [61.5, 62.0, 63.6], "LAK": [48.9, 49.7, 51.0], "HSE06": [52.4, 52.9, 54.8]}}], "ESR_pattern's_standard_deviation_mT": {"whole": {"r²SCAN": 718.1, "LAK": 711.9, "HSE06": 743.6}, "without_the_nucleus_that_adds_most": {"r²SCAN": 11.6, "LAK": 9.2, "HSE06": 9.8}}, "run_times": ["r²SCAN single point with spin, and hyperfine couplings, in VASP (168 atoms): 2,476 s on 16 vCPUs (AMD EPYC).", "LAK single point with spin, and hyperfine couplings, in VASP (168 atoms): 2,351 s on 16 vCPUs (AMD EPYC).", "HSE06 single point with spin, and hyperfine couplings, in VASP (168 atoms): 4,573 s on 32 vCPUs (AMD EPYC)."]}